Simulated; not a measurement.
{"property": "binding of a point defect to a dislocation", "host": "AlSb", "host_structure": "zinc-blende", "dislocation": "90° Shockley partial", "burgers_vector": "1/6⟨112⟩, 2.52 Å long", "line": "⟨110⟩", "glide_plane": "{111}", "core": "Sb core", "form": "glide set, with the double-period reconstruction", "defect": "Sb in place of Al", "series": ["Substitutes for Al, and its vacancy, at the 90° Shockley partial (Sb core; double period) in AlSb, by defect", "Sb in place of Al at the dislocations of AlSb, by dislocation"], "definition": "The defect's energy in the perfect crystal less that at its best place found at the core, each over the same cell without it, so that a positive value means attraction. The defect is defined by the atoms added and removed, and may take any shape. The main value has the Fermi level 40% of the way up each method's own gap, which is about as near to the middle as the clean cores stay neutral in both r²SCAN and HSE06, and on each side the charge that HSE06 makes stable there, among those found. The cores' own bands keep their filling.", "cell": "A periodic cell of 576 atoms, 17.5 Å long along the line, has two straight dislocations of opposite sign, joined by a ribbon of intrinsic stacking fault. Each lies 21 Å from the nearest other, and the cell was strained to cancel its mean stress, except along the line. The two cores are chemically unlike, and can carry opposite charges, which shifts each one's electrostatic potential. One dislocation takes the defect.", "method": "Plane-wave PAW DFT in our DFT code, at 0 K, with no vibrations or spin–orbit coupling. Every run has a cutoff of 330 eV (the middle of its fade, and below the program's default for many elements), with our DFT code's larger frozen core for Sb, and Gaussian smearing of 0.01 eV. r²SCAN relaxed the structures, at its own lattice. The values in HSE06 and a dielectric-dependent r²SCAN hybrid (9.7% exact exchange, which is 1/ε∞ in r²SCAN) are single points on those. Each supercell's energy follows our DFT code's search for lower electronic states, magnetic ones included. The reference is a perfect supercell of 576 atoms with the same length along the line. Forces are under 0.02 eV/Å, at the k-point (¼, ¼, ¼). Charged cells have Kumagai and Oba's correction, with r²SCAN's static permittivity (a mean of 11.6), and the two cells are aligned by the potential at the atoms farthest from the cores. A charge counts only where our own test finds its carriers bound to the defect, and not spread through the cell or along a core. A carrier that only a hybrid's own relaxation would trap is missed.", "search": "At the core the learned potential PET-MAD made 65 relaxations, from unlike sites and from random leaps. At each charge of the main search another learned potential relaxed 45 starts. DFT relaxed 52 structures: the lowest of those and some sites picked for their strain or bonding, and at other charges its own lowest and some with a bond opened, and some for their likeness to the crystal's best, and some in or beside the form in which the clean core traps a pair of carriers. The perfect crystal was searched likewise, with 18 in DFT.", "known_errors": "This kind of calculation missed its small check against measurements. In Si, r²SCAN binds neutral O 44% and neutral B 90% more strongly than measured, and neutral Au 53% more weakly, though measurements average over sites. A weaker check of sites, mostly against images of nitride alloys, passed with 9 of 10: in eight cases in GaN, AlN and diamond (four from one experiment) r²SCAN puts the solute on the observed side of the core, as its size alone would, and in GaN it picks the dislocation that gathers more Al, but not the one that gathers more Mg. Binding energies in other hosts, and the charge levels, are unchecked. In 15 repeats, a cell with 1.8 times the atoms changed r²SCAN's binding by 0.025 eV (3%) on average, and by up to 0.08 eV (20%) for a charged dopant in GaAs. In 5, a longer line changed it by 0.016 eV (1%) on average. In 29 random cases, two searches from different seeds, one twice as wide and neither with exchanges of atoms, gave main values within 0.05 eV in 25. For a vacancy and an interstitial in SiC they differed by 0.6 and 0.7 eV (19 and 66%). In 6 cases the energy at some charge differed by over 0.1 eV, so the other charges and the levels are less sure. On 67 bindings in 14 semiconductors, r²SCAN in VASP differed by 0.024 eV (2%) on average, and at most by 0.18 eV (43%), for Cu in InP. That leaves out five in which VASP ended in another spin state, and those in which it gave no value. In 58 tests of r²SCAN, PBEsol and RPBE on small cells, these settings gave forces within 0.5% of those at 600 eV with the default cores.", "doubts": ["A charged defect's binding here includes the electrostatic potential of a charged line, which depends on the distance to the other core, and in a real crystal on its screening.", "Some of these results are doubtful; see the notes after them."], "charge": {"at_the_core": -2, "in_the_perfect_crystal": 1}, "binding_energy_eV": {"r²SCAN": 1.63, "HSE06": 1.38, "dielectric-dependent r²SCAN hybrid": 1.47}, "agreement": "All find attraction. They span 0.25 eV, or 17% of their mean size.", "by_charge": {"+2": {"r²SCAN at the core": "4 Sb at 2.81–2.84 Å, 0.0 μB, but not stable while the clean core is neutral, so the core itself may hold these carriers", "r²SCAN in the perfect crystal": "4 Sb at 2.86 Å, 0.0 μB"}, "+1": {"r²SCAN at the core": "4 Sb at 2.84–2.92 Å, 1.0 μB, and metastable, as freeing carriers to a band gains 0.49 eV", "r²SCAN in the perfect crystal": "4 Sb at 2.91 Å, 1.0 μB"}, "0": {"r²SCAN at the core": "4 Sb at 2.82–3.02 Å, 0.0 μB", "r²SCAN in the perfect crystal": "4 Sb at 2.95–2.96 Å, 0.0 μB", "binding_eV": {"r²SCAN": 0.97, "HSE06": 0.99}}, "−1": {"r²SCAN at the core": "4 Sb at 2.81–3.10 Å, 1.0 μB", "r²SCAN in the perfect crystal": "3 Sb + 3 Al at 2.88–3.49 Å, 1.0 μB", "binding_eV": {"r²SCAN": 2.15}}, "−2": {"r²SCAN at the core": "5 Sb at 2.90–3.42 Å, 0.0 μB", "r²SCAN in the perfect crystal": "1 Al + 4 Sb at 2.92–3.52 Å, 0.0 μB", "binding_eV": {"r²SCAN": 3.6, "HSE06": 3.59}}, "−3": {"r²SCAN at the core": "5 Sb at 2.92–3.48 Å, 1.0 μB, but not stable while the clean core is neutral, so the core itself may hold these carriers", "r²SCAN in the perfect crystal": "not calculated"}}, "charge_levels": {"about": "Transitions between the charges that count, in eV above the perfect crystal's valence edge, so with no shallow, hydrogen-like ones. HSE06 has only the charges that r²SCAN makes stable, or nearly so, in or near its gap, at the core or in the crystal. The core's are given only within the window in which the clean core stays neutral, as judged by the clean array's bands and by opening a bond to trap two carriers. Here it's narrowed by a deeper trap, which separate runs found by relaxing a guest's charged form without the guest.", "r²SCAN": {"crystal's_gap": 1.52, "in_the_perfect_crystal": {"+2/+1": 0.28, "+1/0": 0.71}, "window": [0.31, 0.63], "at_the_core": "none found", "binding_eV_with_the_Fermi_level_at_the_window's_ends": [0.74, 1.7]}, "HSE06": {"crystal's_gap": 1.79, "in_the_perfect_crystal": {"+2/+1": 0.52, "+1/0": 0.91, "0/−1": 1.7, "−1/−2": 1.75}, "window": [0.31, 0.85], "at_the_core": {"0/−2": 0.42}, "binding_eV_with_the_Fermi_level_at_the_window's_ends": [0.17, 1.77]}}, "by_place": {"about": "r²SCAN's binding at each unlike place that it relaxed, with the charge 0 there and in the perfect crystal.", "columns": ["x from the core's middle (Å)", "y", "the clean site's volume (% over the crystal's)", "nearest atoms", "binding (eV)"], "rows": [[4.8, 0.4, 4.6, "4 Sb at 2.82–3.02 Å", 0.97], [1.1, 0.3, 1.9, "4 Sb at 2.81–3.07 Å", 0.93], [-0.6, 0.3, 2.0, "4 Sb at 2.81–3.03 Å", 0.93], [2.8, 3.8, 5.3, "4 Sb at 2.90–3.16 Å", 0.62], [-1.2, 4.0, 3.7, "4 Sb at 2.88–3.06 Å", 0.61], [1.3, 0.6, 2.0, "4 Sb at 2.87–3.00 Å", 0.55], [-12.3, -10.3, 0.0, "4 Sb at 2.93–2.97 Å", 0.01, "between the dislocations"], [-2.2, -6.8, -3.5, "4 Sb at 2.84–2.85 Å", 0.01], [-3.0, -6.4, -3.5, "3 Sb + 3 Al at 2.78–3.40 Å", -0.41]]}, "structures_in_r²SCAN": {"about": "Of the main states. Atoms are given in Å from the guest, with z along the line, and at the core y normal to {111}. The crystal's nearest neighbours are 2.68 Å apart. A Löwdin charge depends on its basis, and suits only a comparison of the two places.", "clean_core": {"period_ang": 8.74, "in_8.74_ang_of_line": {"rings_of_3_4_5_or_7_atoms": {"5": 4, "7": 8}, "atoms_without_their_four_usual_neighbours": {"Sb bonded to 3 Al and 1 Sb": 4}}, "shortest_and_longest_bonds_ang": {"Al–Sb": [2.61, 2.79], "Sb–Sb": [2.9, 2.9]}, "least_and_greatest_bond_angle_deg": [95, 133]}, "at_the_core": {"ang_from_the_core's_middle": 0.6, "side": "level with its middle", "clean_site's_Voronoi_volume_percent_over_the_crystal's": 1.9, "clean_site's_neighbours": {"Sb": 4}, "electron's_potential_energy_at_the_clean_site_over_the_far_atoms'_eV": -0.53, "nearest_atoms": "5 Sb at 2.90–3.42 Å", "ang_off_its_site": 1.27, "host_atoms_that_moved_over_0.3_bonds": 4, "Lowdin_charge_e": 0.22, "moment_added_to_the_cell_muB": 0.0, "charge_correction_eV": 0.24, "atoms": ["Sb 0.00 0.00 0.00", "Sb 0.43 -0.86 -2.74", "Sb -0.26 2.91 -0.07", "Sb 2.98 -0.62 0.00", "Sb -1.06 -0.75 2.85", "Sb -3.35 -0.66 -0.12", "Al -0.49 -3.35 2.31", "Al -0.22 -3.43 -2.28", "Sb 0.79 -4.18 0.07", "Al 2.33 3.80 -0.07", "Al -1.61 3.64 2.18", "Al -1.16 0.32 -4.47", "Al 3.28 -3.30 -0.01", "Al 0.57 0.29 4.62", "Al -1.75 3.79 -2.21", "Al 4.22 0.35 2.10", "Al 4.20 0.31 -2.16"]}, "in_the_perfect_crystal": {"nearest_atoms": "4 Sb at 2.91 Å", "ang_off_its_site": 0.0, "host_atoms_that_moved_over_0.3_bonds": 0, "Lowdin_charge_e": 0.2, "moment_added_to_the_cell_muB": 1.0, "guest's_Hirshfeld_moment_muB": 0.05, "charge_correction_eV": 0.05, "atoms": ["Sb 0.00 0.00 0.00", "Sb 1.38 -0.97 2.37", "Sb 1.38 -0.97 -2.37", "Sb 0.01 2.91 0.00", "Sb -2.75 -0.97 0.00", "Al -0.02 0.02 -4.43", "Al -0.02 0.02 4.43", "Al -1.29 3.61 -2.24", "Al -3.83 0.02 -2.24", "Al -3.83 0.02 2.24", "Al -1.29 3.61 2.24", "Al -2.54 -3.64 0.00", "Al 1.27 -3.64 2.20", "Al 1.27 -3.64 -2.20", "Al 3.86 0.02 -2.20", "Al 2.59 3.61 0.00", "Al 3.86 0.02 2.20"]}}, "notes_on_the_results": {"doubts": ["Atoms over two bonds from the defect moved by up to 1.4 Å, so the core has shifted or been rebuilt, and the value holds for one defect in each 17 Å of line."]}, "run_times": ["r²SCAN relaxation of the host alone in the dipole's cell, with a search for lower electronic states, in our DFT code (576 atoms): 659 s on 32 vCPUs (AMD EPYC).", "a search of a defect's sites and shapes, with the learned potential PET-MAD, 2 runs (576 atoms): 116 to 165 s each on 16 vCPUs (Intel Xeon).", "r²SCAN relaxation of the defect in the dipole's cell, with a search for lower electronic states, in our DFT code, 52 runs (576 atoms): 37 to 263 s each on one H100.", "relaxations with a learned potential, and not DFT, 11 runs (576 atoms): 3 to 10 s each on one shared H100.", "r²SCAN relaxation of the host after the guest has left, in the dipole's cell, with a search for lower electronic states, in our DFT code, 6 runs (576 atoms): 47 to 83 s each on one H100.", "HSE06 single point of the defect in the dipole's cell, with a search for lower electronic states, in our DFT code, 4 runs (576 atoms): 68 to 99 s each on one H100.", "HSE06 single point of the host alone in the dipole's cell, with a search for lower electronic states, in our DFT code (576 atoms): 63 s on one H100.", "r²SCAN relaxation of carriers that the clean core traps, in the dipole's cell, with a search for lower electronic states, in our DFT code, 2 runs (576 atoms): 58 to 95 s each on one H100.", "HSE06 single point of carriers that the clean core traps, in the dipole's cell, with a search for lower electronic states, in our DFT code (576 atoms): 68 s on one H100.", "dielectric-dependent r²SCAN hybrid single point of the defect in the dipole's cell, with a search for lower electronic states, in our DFT code (576 atoms): 91 s on one H100.", "dielectric-dependent r²SCAN hybrid single point of the host alone in the dipole's cell, with a search for lower electronic states, in our DFT code (576 atoms): 90 s on one H100.", "r²SCAN relaxation of the host alone in the perfect supercell, with a search for lower electronic states, in our DFT code (576 atoms): 31 s on one H100.", "r²SCAN relaxation of the defect in the perfect supercell, with a search for lower electronic states, in our DFT code, 18 runs (576 atoms): 34 to 106 s each on one H100.", "HSE06 single point of the defect in the perfect supercell, with a search for lower electronic states, in our DFT code, 5 runs (576 atoms): 65 to 76 s each on one H100.", "HSE06 single point of the host alone in the perfect supercell, with a search for lower electronic states, in our DFT code (576 atoms): 67 s on one H100.", "dielectric-dependent r²SCAN hybrid single point of the defect in the perfect supercell, with a search for lower electronic states, in our DFT code (576 atoms): 95 s on one H100.", "dielectric-dependent r²SCAN hybrid single point of the host alone in the perfect supercell, with a search for lower electronic states, in our DFT code (576 atoms): 93 s on one H100."]}